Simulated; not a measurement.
{"formula": "Ru3Rh5", "space_group": "Pmm2", "property": "Bader charges", "method": {"name": "r²SCAN, with Bader's analysis of the density", "program": "our DFT code", "known_error": "In our tests on over 100 crystals, our DFT code's and VASP's mean charges of an element differed by 0.01 e in the median, and by about 0.3 e at most, in perchlorates, where our DFT code's match a calculation with all the electrons."}, "notes": ["Sites are numbered by element in the order of the structure's list, and are given only where an element's atoms differ by 0.05 e or more.", "A Bader charge is not an oxidation state: in a salt it's usually smaller, and in an alloy it also counts how the atoms share the space.", "Our own script averages the atoms' charges, and gives any maximum of the density on a bond between two like atoms of a non-metal or metalloid to those atoms.", "Electrons between the atoms, as in an electride, count as an atom's unless the density has a maximum there."], "structure": {"cell": {"a": 2.704, "b": 4.294, "c": 9.4}, "sites": [["Ru", "1a", 0, 0, 0], ["Ru", "1b", 0, 0.5, 0.1612], ["Ru", "1c", 0.5, 0, 0.2432], ["Rh", "1a", 0, 0, 0.4937], ["Rh", "1b", 0, 0.5, 0.6609], ["Rh", "1c", 0.5, 0, 0.7489], ["Rh", "1d", 0.5, 0.5, 0.4081], ["Rh", "1d", 0.5, 0.5, 0.9151]], "relaxed_in": "r²SCAN", "starting_structure": "a calculated one from the Alexandria database"}, "values": {"mean_charges_e": {"Ru": 0.11, "Rh": -0.06}, "charges_of_unlike_sites_e": {"Rh1": -0.05, "Rh2": -0.03, "Rh3": -0.06, "Rh4": -0.07, "Rh5": -0.11}, "mean_basin_volumes_Å3": {"Ru": 13.4, "Rh": 13.8}}, "ground_state": {"method": "r²SCAN", "program": "our DFT code", "energy_above_hull_meV_per_atom": 19, "magnetic_order": "none"}, "run_times": {"this_property": ["Our DFT code, r²SCAN single point with Bader charges (8 atoms, 784 k-points): 57 s on 4 vCPUs (AMD EPYC)."]}}